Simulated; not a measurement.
{"material": "HfO2 with Sr on 6.25% of the cation sites and compensating vacancies on 3.12% of the O sites, as a (111) film at 0% biaxial strain", "series": ["HfO2 with n Sr on cation sites and n anion vacancies, in a cell of 32 formula units, as a (111) film at 0% strain: the number n changes", "Fluorite oxides with 2 Sr on cation sites and 2 anion vacancies, in a cell of 32 formula units, as a (111) film at 0% strain: the host changes", "HfO2 with 2 X on cation sites and 2 anion vacancies, in a cell of 32 formula units, as a (111) film at 0% strain: the element X changes", "HfO2 with 2 Sr on cation sites and 2 anion vacancies, in a cell of 32 formula units, as a (111) film: the strain changes"], "method": "Plane-wave PAW DFT in our DFT code, with static nuclei, in a neutral periodic cell of 32 formula units, Hf30Sr2O62. Structures were searched with the learned potential PET-MAD, which also proposed the steps, and relaxed on r²SCAN+rVV10's forces at the k-point (¼, ¼, ¼). Values in r²SCAN, PBEsol and LDA are each relaxed again in that functional, on its own lattice, and HSE06's are single points on the r²SCAN+rVV10 structures. Energies, gaps and charges are taken on four k-points that include Γ, after a search for lower electronic states, which also tries spin in the main method, and in the others if the gap is narrow. A gap is between the last filled and the first empty level there, a defect's included. The smooth cutoff is centred at 570 eV, or 510 eV in HSE06. The film is a bulk cell with no surfaces, whose plane is held at this strain from the same composition's stress-free polar phase (positive is tensile). It can stretch and shear out of that plane. The polar phase's long axis is a, its polar and spacer layers alternate along b, and its polar axis is c. Space groups are those of the pure oxides. Each phase was tested for a plateau by relaxing its atoms further, towards 0.001 eV/Å, and then its cell if they moved, and any fall of over 0.5 meV per formula unit was kept. The cations are in one fixed quasi-random arrangement. Coordinations are Hoppe's effective ones, with their weighted bond lengths. PET-MAD tried each compensating vacancy or guest anion on each site in turn, separately in each stress-free phase. With several such vacancies that reaches only a few of their arrangements, so a phase's lowest one may lie several to tens of meV per formula unit under the one that is given. The search for the tetragonal phase leans against forms in which Hf and Zr lose their eighth bond, and of two searches for a sevenfold phase, one that keeps it whole is preferred to one that half collapses. Each rival phase is clamped to the same plane, in the lowest of the orientations that fit it best. The polar phase has the film's named orientation, and is listed again in its own lowest one, which is the fair match for its rivals. Lattices are in the first one's axes. The orientations that are tried follow the pure phase's shape and symmetry, so with dopants or vacancies an untried one can lie lower. The other methods keep the main one's orientations, which needn't be their lowest, as the functionals differ in how far they favour a denser one. A phase that wasn't found may last in an orientation that fits less well. Two cells' levels are lined up by the mean electrostatic potential at their O atoms. There is no vibrational, surface or interface energy.", "known_errors": ["The checks against measurements give mean differences, for r²SCAN+rVV10 unless another method is named. Our marks were set beforehand. A value's is in brackets, and changes between compositions or stresses have to be within 50% of their size, with 80% going the right way.", "The polar phase's lattice constants, against measured ones of HfO2 with Ce, Y or Zr and of ZrO2: 0.6% off on 16 values (mark 1%). This met our marks.", "The HSE06 gap, against a film of Hf0.5Zr0.5O2: 6% too high on 1 value (mark 10%). This met our marks.", "The tetragonal phase's energy over the monoclinic's at 0 K, against the heats of that change in hot HfO2 and ZrO2: 28% too high on 2 values (mark 30%); the change is 98% off. This missed our marks.", "Whether the dopants with which one lab found a high remanent polarisation (Y, La, Sr, Ba, Nd, Sm and Er) favour polar over monoclinic HfO2, at 6.25%, more than those with a low one (Al, Ga, In, Mg, Co and Ni): 42 of 42 pairs go the right way. This met our marks. The order within either group wasn't tested.", "Which way HfO2's phases move with more Y, Sr, Ba, Mg or Ce, against experiment: 5 of 6 go the right way. This met our marks. The wrong one is Mg's.", "Other dopants weren't checked, nor the effects of vacancies or strain.", "VASP's r²SCAN+rVV10 differs by 6% on 23 energies (of 36 meV per formula unit on average).", "In undoped crystals, on 33 energies (of 47 meV per formula unit on average), the differences from the RPA are 6% for r²SCAN+rVV10, 33% for r²SCAN, 13% for PBEsol, 35% for LDA and 50% for HSE06.", "A doped cell's stress-free phases are searched twice, the second time harder. So a lower form may remain.", "Another quasi-random arrangement of the dopants changed 84 energies between phases by 24% on average, and 28 meV per formula unit at most."], "doubts": ["Some of these results are doubtful; see the notes after them."], "lowest_of_these": {"r²SCAN+rVV10": "antipolar", "r²SCAN": "antipolar", "PBEsol": "antipolar", "LDA": "antipolar", "HSE06": "antipolar"}, "phases": {"polar orthorhombic (Pca2₁)": {"search": "PET-MAD relaxed 17 starts, of which 17 kept this phase, and r²SCAN+rVV10 refined 1.", "r²SCAN+rVV10": {"a_b_c_A": [5.257, 5.022, 5.095], "volume_per_cation_site_A3": 33.63, "by_element": {"Sr": {"coordination": 6.1, "bond_A": 2.446, "bader_charge_e": 1.59}, "Hf": {"coordination": 6.5, "bond_A": 2.124, "bader_charge_e": 2.72}, "O": {"coordination": 3.3, "bond_A": 2.127, "bader_charge_e": -1.37}}, "mean_anion_shifts_from_fluorite_A": {"tetragonal_along_a": 0.344, "polar_along_c": 0.278, "antipolar_along_c": 0.281}, "mean_stress_in_the_plane_GPa": 0.0, "rms_shift_from_the_pure_phase_A": 0.15}, "r²SCAN": {"a_b_c_A": [5.272, 5.036, 5.112]}, "PBEsol": {"a_b_c_A": [5.252, 5.023, 5.094]}, "LDA": {"a_b_c_A": [5.204, 4.981, 5.048]}, "gap_eV": {"r²SCAN+rVV10": 4.08, "r²SCAN": 4.14, "PBEsol": 3.6, "LDA": 3.56, "HSE06": 5.19}, "lowest_sites_found": [{"what": "anion vacancy", "bonded_sites": ["Hf", "Hf", "Sr"], "nearest_dopant_A": 2.0, "nearest_vacancy_A": 6.9}, {"what": "anion vacancy", "bonded_sites": ["Hf", "Hf", "Sr"], "nearest_dopant_A": 2.0, "nearest_vacancy_A": 6.9}]}, "monoclinic (P2₁/c)": {"search": "PET-MAD relaxed 18 starts, of which 18 kept this phase, and r²SCAN+rVV10 refined 2.", "r²SCAN+rVV10": {"a_b_c_A": [5.088, 5.175, 5.379], "angles_deg": [85.3, 88.7, 90.2], "volume_per_cation_site_A3": 35.28, "by_element": {"Sr": {"coordination": 6.2, "bond_A": 2.441, "bader_charge_e": 1.6}, "Hf": {"coordination": 6.1, "bond_A": 2.112, "bader_charge_e": 2.72}, "O": {"coordination": 3.1, "bond_A": 2.119, "bader_charge_e": -1.37}}, "mean_stress_in_the_plane_GPa": 2.8}, "r²SCAN": {"a_b_c_A": [5.096, 5.194, 5.412], "angles_deg": [85.1, 88.6, 90.2]}, "PBEsol": {"a_b_c_A": [5.085, 5.181, 5.386], "angles_deg": [85.2, 88.6, 90.2]}, "gap_eV": {"r²SCAN+rVV10": 4.12, "r²SCAN": 4.2, "PBEsol": 3.68, "HSE06": 5.23}, "last_filled_and_first_empty_levels'_shifts_from_the_polar_phase_eV": {"HSE06": [0.02, 0.05]}, "lowest_sites_found": [{"what": "anion vacancy", "bonded_sites": ["Hf", "Hf", "Sr"], "nearest_dopant_A": 2.0, "nearest_vacancy_A": 2.8}, {"what": "anion vacancy", "bonded_sites": ["Hf", "Hf", "Sr"], "nearest_dopant_A": 2.1, "nearest_vacancy_A": 2.8}]}, "antipolar orthorhombic (Pbca)": {"search": "PET-MAD relaxed 22 starts, of which 18 kept this phase, and r²SCAN+rVV10 refined 2.", "r²SCAN+rVV10": {"a_b_c_A": [5.249, 5.118, 5.024], "angles_deg": [89.7, 90.9, 89.1], "volume_per_cation_site_A3": 33.74, "by_element": {"Sr": {"coordination": 7.1, "bond_A": 2.517, "bader_charge_e": 1.6}, "Hf": {"coordination": 6.6, "bond_A": 2.127, "bader_charge_e": 2.72}, "O": {"coordination": 3.3, "bond_A": 2.129, "bader_charge_e": -1.37}}, "mean_stress_in_the_plane_GPa": 2.0}, "r²SCAN": {"a_b_c_A": [5.263, 5.132, 5.039], "angles_deg": [89.7, 90.9, 89.1]}, "PBEsol": {"a_b_c_A": [5.248, 5.118, 5.023], "angles_deg": [89.7, 90.8, 89.0]}, "LDA": {"a_b_c_A": [5.2, 5.073, 4.98], "angles_deg": [89.7, 90.8, 89.1]}, "gap_eV": {"r²SCAN+rVV10": 4.63, "r²SCAN": 4.65, "PBEsol": 4.07, "LDA": 4.04, "HSE06": 5.79}, "last_filled_and_first_empty_levels'_shifts_from_the_polar_phase_eV": {"HSE06": [-0.08, 0.52]}, "lowest_sites_found": [{"what": "anion vacancy", "bonded_sites": ["Hf", "Hf", "Hf"], "nearest_dopant_A": 3.7, "nearest_vacancy_A": 5.3}, {"what": "anion vacancy", "bonded_sites": ["Hf", "Hf", "Hf"], "nearest_dopant_A": 3.7, "nearest_vacancy_A": 5.3}]}, "tetragonal (P4₂/nmc)": {"search": "PET-MAD relaxed 27 starts, of which 27 kept this phase, and r²SCAN+rVV10 refined 4.", "r²SCAN+rVV10": {"a_b_c_A": [5.123, 5.097, 5.156], "angles_deg": [88.5, 90.8, 90.7], "volume_per_cation_site_A3": 33.64, "by_element": {"Sr": {"coordination": 7.4, "bond_A": 2.497, "bader_charge_e": 1.6}, "Hf": {"coordination": 6.7, "bond_A": 2.135, "bader_charge_e": 2.73}, "O": {"coordination": 3.4, "bond_A": 2.142, "bader_charge_e": -1.37}}, "mean_stress_in_the_plane_GPa": 1.4, "rms_shift_from_the_pure_phase_A": 0.41, "share_of_Hf_and_Zr_with_eight_bonds_of_those_that_vacancies_allow": 0.31}, "LDA": {"a_b_c_A": [5.075, 5.053, 5.103], "angles_deg": [88.6, 90.9, 90.7]}, "gap_eV": {"r²SCAN+rVV10": 4.71, "LDA": 4.17, "HSE06": 5.88}, "last_filled_and_first_empty_levels'_shifts_from_the_polar_phase_eV": {"HSE06": [-0.05, 0.64]}, "lowest_sites_found": [{"what": "anion vacancy", "bonded_sites": ["Hf", "Hf", "Hf", "Sr"], "nearest_dopant_A": 2.1, "nearest_vacancy_A": 3.3}, {"what": "anion vacancy", "bonded_sites": ["Hf", "Hf", "Hf", "Sr"], "nearest_dopant_A": 2.1, "nearest_vacancy_A": 3.3}]}, "best-oriented polar": {"search": "PET-MAD relaxed 21 starts, of which 21 kept this phase, and r²SCAN+rVV10 refined 3.", "r²SCAN+rVV10": {"a_b_c_A": [5.257, 5.022, 5.095], "volume_per_cation_site_A3": 33.63, "by_element": {"Sr": {"coordination": 6.1, "bond_A": 2.446, "bader_charge_e": 1.59}, "Hf": {"coordination": 6.5, "bond_A": 2.124, "bader_charge_e": 2.72}, "O": {"coordination": 3.3, "bond_A": 2.127, "bader_charge_e": -1.37}}, "mean_stress_in_the_plane_GPa": 0.0}, "r²SCAN": {"a_b_c_A": [5.272, 5.036, 5.112]}, "PBEsol": {"a_b_c_A": [5.252, 5.023, 5.094]}, "LDA": {"a_b_c_A": [5.204, 4.981, 5.048]}, "gap_eV": {"r²SCAN+rVV10": 4.08, "r²SCAN": 4.14, "PBEsol": 3.6, "LDA": 3.56, "HSE06": 5.19}, "last_filled_and_first_empty_levels'_shifts_from_the_polar_phase_eV": {"HSE06": [0.0, 0.0]}}, "non-polar orthorhombic (Pbcn)": {"not_found": "It wasn't found without stress, so it wasn't tried as a film."}}, "r²SCAN+rVV10_structure_of_the_polar_phase": {"cell_A": [[10.513, 0.001, 0.002], [-0.002, 10.044, 0.002], [-0.002, 0.001, 10.19]], "fractional_positions": {"Sr": "0.0005 0.9860 0.0012; 0.2500 0.4885 0.2468", "Hf": "0.0180 0.0114 0.4971; 0.9820 0.2452 0.2482; 0.9806 0.2449 0.7511; 0.0145 0.5176 0.0041; 0.0199 0.5077 0.4982; 0.9892 0.7400 0.2561; 0.9895 0.7320 0.7309; 0.2326 0.0169 0.2554; 0.2322 0.0060 0.7467; 0.2561 0.2323 0.9809; 0.2657 0.2391 0.5061; 0.2328 0.5094 0.7506; 0.2685 0.7458 0.0000; 0.2692 0.7432 0.4973; 0.5157 0.0139 0.0029; 0.5194 0.0089 0.5028; 0.5009 0.2355 0.2607; 0.4842 0.2428 0.7515; 0.5089 0.5097 0.9964; 0.5142 0.5145 0.4980; 0.4826 0.7467 0.2510; 0.4825 0.7438 0.7494; 0.7425 0.0113 0.2465; 0.7351 0.0127 0.7480; 0.7652 0.2468 0.0004; 0.7699 0.2435 0.5011; 0.7334 0.5117 0.2554; 0.7310 0.5107 0.7517; 0.7474 0.7367 0.0110; 0.7659 0.7448 0.5025", "O": "0.1447 0.1618 0.1317; 0.1187 0.1545 0.3767; 0.1305 0.1444 0.6234; 0.1216 0.1551 0.8651; 0.0488 0.4133 0.1740; 0.1788 0.4066 0.4586; 0.0622 0.4177 0.6907; 0.1875 0.4183 0.9455; 0.1187 0.6719 0.1137; 0.1180 0.6492 0.3790; 0.1347 0.6463 0.6216; 0.1132 0.6473 0.8680; 0.0688 0.9190 0.2229; 0.1921 0.9216 0.4462; 0.0618 0.9117 0.6876; 0.1945 0.9055 0.9178; 0.3866 0.1380 0.1239; 0.3735 0.1100 0.3743; 0.3865 0.1075 0.6248; 0.3683 0.1006 0.8724; 0.4230 0.3494 0.4172; 0.3149 0.3370 0.6880; 0.4269 0.3420 0.9292; 0.3916 0.6241 0.1161; 0.3792 0.6188 0.3805; 0.3810 0.6038 0.6261; 0.3641 0.6095 0.8724; 0.3237 0.8585 0.1729; 0.4342 0.8498 0.4263; 0.3203 0.8405 0.6768; 0.4448 0.8440 0.9272; 0.6354 0.1445 0.1271; 0.6250 0.1424 0.3781; 0.6339 0.1494 0.6264; 0.6122 0.1451 0.8783; 0.5385 0.4106 0.1774; 0.6743 0.4063 0.4263; 0.5660 0.4134 0.6816; 0.6804 0.4165 0.9304; 0.6293 0.6394 0.1306; 0.6195 0.6495 0.3772; 0.6327 0.6461 0.6269; 0.6128 0.6463 0.8765; 0.5774 0.9085 0.1742; 0.6871 0.9105 0.4266; 0.5701 0.9104 0.6776; 0.7014 0.9144 0.9304; 0.8759 0.1216 0.1301; 0.8703 0.1047 0.3767; 0.8838 0.1080 0.6228; 0.8563 0.1228 0.8667; 0.8028 0.3449 0.1821; 0.9285 0.3446 0.4268; 0.8140 0.3457 0.6755; 0.9256 0.3566 0.9239; 0.8736 0.6068 0.1254; 0.8651 0.6082 0.3747; 0.8809 0.6014 0.6239; 0.8685 0.6467 0.8785; 0.8323 0.8507 0.1614; 0.9350 0.8368 0.4422; 0.8199 0.8423 0.6848"}}, "notes_on_the_results": {"doubts": ["The cell that is listed as the monoclinic phase is strongly distorted, and lies 38% of the way to the tetragonal phase.", "In LDA, the monoclinic phase relaxed to a structure nearer to the tetragonal phase. It ended 0.34 Å rms from the pure tetragonal phase, with 3 atoms over 0.7 Å from its sites, and 17% of the way to the antipolar phase.", "The cell that is listed as tetragonal is so only on average. It has distorted with the cell's own period, and only 31% of the Hf and Zr that could have eight bonds keep them. An undistorted tetragonal phase would lie higher.", "In r²SCAN, the tetragonal phase distorted past our own limits for counting it as that phase. It ended 0.42 Å rms from the pure tetragonal phase, with 7 atoms over 0.7 Å from its sites, and 26% of the way to the antipolar phase.", "In PBEsol, the tetragonal phase distorted past our own limits for counting it as that phase. It ended 0.43 Å rms from the pure tetragonal phase, with 7 atoms over 0.7 Å from its sites, and 27% of the way to the antipolar phase."]}, "run_times": ["one phase's search with PET-MAD, and its r²SCAN+rVV10 relaxations in our DFT code, 5 runs (94 atoms): 1,306 to 2,548 s each on 4 vCPUs (AMD EPYC).", "one phase's search with PET-MAD, and its r²SCAN+rVV10 relaxations in our DFT code, 5 runs (94 atoms): 1,791 to 3,249 s each on 8 vCPUs (AMD EPYC).", "tighter r²SCAN+rVV10 relaxations of the phases in our DFT code, 6 runs (94 atoms): 67 to 98 s each on 8 vCPUs (AMD EPYC 9755, Intel Xeon).", "one phase's r²SCAN+rVV10 relaxations in our DFT code as a clamped film, with starts and steps from PET-MAD, 5 runs (94 atoms): 147 to 559 s each on 8 vCPUs (AMD EPYC 9755, Intel Xeon).", "r²SCAN+rVV10 single points in our DFT code, with a search for lower electronic states and Bader charges (94 atoms): 2,889 s on 8 vCPUs (AMD EPYC 9755).", "the phases, bands and saddle relaxed again in r²SCAN, in our DFT code, with steps from PET-MAD (94 atoms): 2,434 s on 8 vCPUs (AMD EPYC 9755).", "tighter r²SCAN relaxations of the phases in our DFT code (94 atoms): 268 s on 8 vCPUs (AMD EPYC 9755).", "r²SCAN single points in our DFT code, with a search for lower electronic states (94 atoms): 1,176 s on 8 vCPUs (AMD EPYC 9755).", "the phases, bands and saddle relaxed again in PBEsol, in our DFT code, with steps from PET-MAD (94 atoms): 1,647 s on 8 vCPUs (AMD EPYC 9755).", "tighter PBEsol relaxations of the phases in our DFT code (94 atoms): 206 s on 8 vCPUs (AMD EPYC 9755).", "PBEsol single points in our DFT code, with a search for lower electronic states (94 atoms): 263 s on 8 vCPUs (AMD EPYC 9755).", "the phases, bands and saddle relaxed again in LDA, in our DFT code, with steps from PET-MAD (94 atoms): 2,610 s on 8 vCPUs (AMD EPYC 9755).", "tighter LDA relaxations of the phases in our DFT code (94 atoms): 163 s on 8 vCPUs (AMD EPYC 9755).", "LDA single points in our DFT code, with a search for lower electronic states (94 atoms): 200 s on 8 vCPUs (AMD EPYC 9755).", "HSE06 single points in our DFT code, with a search for lower electronic states, 2 runs (94 atoms): 15 to 89 s each on one H100."]}